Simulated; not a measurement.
{"formula": "Y3RhPt2In2Sn", "space_group": "Amm2", "property": "optical response and colour of a metal", "method": {"name": "r²SCAN", "program": "dft", "known_error": "In our tests on 21 metals, its reflectance near 633 nm missed the measured one by 4 percentage points in the median, but by 19 to 28 in copper, TiN and AuAl₂, and in an earlier test by 38 in VN."}, "notes": ["The spectrum is that of independent particles, without local fields or spin–orbit coupling. The free electrons' damping isn't calculated, but taken as 0.1 eV. The transitions between bands are smeared by 0.1 eV, and their lifetimes, which would smooth peaks and dips, are left out.", "A reflectance is a flat surface's at normal incidence, and the colour is that of its mirror reflection in daylight. They and ε are means over polarisations. The film is free-standing and has that mean ε, and the sunlight is AM1.5G. The sphere is far smaller than the wavelength, and a value for a range is a mean over photon energy. The dip is the lowest clear local minimum from 390 to 750 nm, and its place is only rough.", "The lowest plasmon is taken as the first energy at which ε₁ rises through zero with an ε₂ under 2, or under 5 if that zero is sharp. The strongest peak of energy loss can lie far higher. Over 8 eV ε₁ often grazes zero, so the plasmon can be many eV wide, and another zero could have counted. Its energy hasn't been tested against measurement."], "values": {"unscreened_plasma_energy_of_free_electrons_eV": 3.62, "least_unscreened_plasma_energy_over_polarisations_eV": 2.82, "polarisation_of_plasmon_and_onset": "along a", "lowest_plasmon_eV": 13.75, "interband_onset_eV": null, "reflectance_percent": {"450 nm": 49, "550 nm": 48, "633 nm": 47, "650 nm": 46}, "permittivity_at_633_nm": {"ε1": 8.3, "ε2": 18}, "dip_in_reflectance": {"wavelength_nm": 740, "reflectance_percent": 42}, "interband_ε2": {"0.5 eV": 31, "0.75 eV": 28, "1 eV": 21, "1.25 eV": 17, "1.5 eV": 14, "2 eV": 18, "3 eV": 14, "5 eV": 8.5}, "colour_CIELAB": {"L*": 75, "a*": -1, "b*": -1, "C*": 1}, "sunlight_absorbed_by_an_opaque_piece_percent": 49, "daylight_through_a_10_nm_film_percent": 24, "width_of_hyperbolic_range_eV": 0.0, "absorption_of_a_small_sphere_in_water_um2_per_um3": {"400 to 700 nm": 13, "700 to 1350 nm": 7.4}, "mean_interband_ε2_from_800_to_2500_nm": 22}, "structure": {"cell": {"a": 3.796, "b": 13.268, "c": 7.653}, "sites": [["Y", "2a", 0, 0, 0], ["Y", "4d", 0, 0.2037, 0.391], ["Rh", "2a", 0, 0, 0.5855], ["Pt", "4e", 0.5, 0.1664, 0.0952], ["In", "4e", 0.5, 0.1284, 0.7232], ["Sn", "2b", 0.5, 0, 0.337]], "relaxed_in": "r²SCAN", "starting_structure": "a calculated one from the Open Quantum Materials Database"}, "ground_state": {"method": "r²SCAN", "program": "dft", "energy_above_hull_meV_per_atom": 0, "magnetic_order": "none"}, "notes_on_the_results": {"notes": ["The free electrons' plasma energy is 3.62 eV (4.7 along a, 3.1 along b and 2.8 along c). The plasmon is given for light polarised along a, where the crystal conducts best. That polarisation's ε₁ first rises through zero at 1.37 eV, but with an ε₂ of 12 that is too damped to count as a plasmon. The lowest zero that is sharp, or has little loss, is the plasmon at 13.75 eV.", "Up to 8 eV, the mean ε₂ of the transitions between bands has a local peak of 18 at 2.3 eV. For light polarised along a, the ε₂ of the transitions between bands is already over 1 at 0.3 eV, the lowest energy that is looked at, so no onset is given. A clear window, in which it stays under 1 just above the plasmon, is looked for only where the plasmon lies under 5 eV.", "At 633 nm, depending on the polarisation, it reflects 46% along a, 49% along b and 46% along c, a contrast of 4 points by the unrounded values.", "Between 0.5 and 5 eV, a small sphere of it in water absorbs with its most prominent peak at 1.48 eV, where its cross-section for each volume is 9.4 μm² per μm³ and ε is 2.3 + 12i for the polarisation that absorbs most. By 5 eV that cross-section has risen further, to 63. The sphere's plasmon needs ε₁ near −3.5 and a small ε₂.", "From 3.14 eV to 3.94 eV, ε₁ is negative for one polarisation and positive for another, and that is the widest of several such stretches. But to count as hyperbolic it has to be larger in size than ε₂ in both, and no such range is 0.05 eV wide. Within that stretch it comes nearest at 3.20 eV, where ε is 0.92 + 13i along a, −1.7 + 16i along b and 2.8 + 13i along c."]}, "run_times": {"this_property": ["r²SCAN single point with independent-particle optics (9 atoms, 360 k-points, 180-point k-mesh for the optics, 151 bands, k·p interpolation between the k-points): 1.9 min on 4 vCPUs (AMD EPYC)."]}}